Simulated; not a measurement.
{"formula": "CaCo3B2", "space_group": "P6/mmm", "property": "plasma frequency and Fermi velocity", "method": {"name": "r²SCAN", "program": "The DFT code and BoltzTraP2 26.3.1", "known_error": "In our tests on 28 metals, its plasma frequencies missed the measured ones by 13% in the median and were mostly too high, most of all in the magnets Fe and FeSn, at 1.7 and 2.6 times the measured."}, "notes": ["BoltzTraP2 interpolated the bands from 1560 irreducible k-points. The sums over the Fermi surface are at 300 K, without spin–orbit coupling. The plasma frequency is Drude's, unscreened. All electrons are taken to have one mean free path λ, which isn't calculated. Correlations that make electrons heavier are left out.", "The remaining notes are on the crystal's structure and ground state.", "r²SCAN puts the magnetic metals Cr, Fe and Co too low in energy beside many of their compounds, so one that has been made can seem unstable, most of all where that element is among its competing phases."], "values": {"plasma_frequency_eV": 3.3, "rms_fermi_velocity_1e5_m_per_s": 4.14, "resistivity_times_mean_free_path_1e-16_ohm_m2": 19.5, "lowest_plasma_frequency_eV": 3.07, "highest_plasma_frequency_eV": 3.72, "resistivity_times_mean_free_path_along_best_axis_1e-16_ohm_m2": 15.7, "resistivity_times_mean_free_path_along_worst_axis_1e-16_ohm_m2": 22.2}, "structure": {"cell": {"a": 5.167, "c": 2.739}, "sites": [["Ca", "1a", 0, 0, 0], ["Co", "3g", 0.5, 0, 0.5], ["B", "2c", "1/3", "2/3", 0]], "relaxed_in": "r²SCAN", "starting_structure": "a calculated one, made by putting other elements into a structure from the Materials Project or the Crystallography Open Database and relaxing it with the learned potential PET-OMat"}, "ground_state": {"method": "r²SCAN", "program": "dft", "energy_above_hull_meV_per_atom": 75, "magnetic_order": "none"}, "notes_on_the_results": {"notes": ["The plasma frequency is 3.07 eV in the ab plane and 3.72 along c, with a root mean square of 3.30. On their own k-mesh, these sums have 0.26 states per eV and atom at the Fermi level.", "The resistivity times λ is 22.2 × 10⁻¹⁶ Ω m² in the ab plane and 15.7 along c, with a harmonic mean of 19.5."]}, "run_times": {"this_property": ["r²SCAN single point with band energies, 5 runs (6 atoms, 896 k-points): from 7 s (bands at 273 k-points) to 15 s (bands at 320 k-points) on 4 vCPUs, summing to 55 s.", "r²SCAN single point with band energies, 2 runs (6 atoms, 896 k-points): 7 s (bands at 629 k-points) and 9 s (bands at 1,560 k-points) on 16 vCPUs (AMD EPYC).", "BoltzTraP2, band interpolation and Boltzmann transport, 4 runs (6 atoms, 7 bands): from 6 s (273 irreducible k-points) to 26 s (1,560 irreducible k-points) on 4 vCPUs (AMD EPYC), summing to 46 s.", "Together these used 11 vCPU-minutes."]}}